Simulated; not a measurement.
{"formula": "Zr5Si2Sb2", "space_group": "Cmce", "property": "optical response and colour of a metal", "method": {"name": "r²SCAN", "program": "dft", "known_error": "In our tests on 21 metals, its reflectance near 633 nm missed the measured one by 4 percentage points in the median, but by 19 to 28 in copper, TiN and AuAl₂, and in an earlier test by 38 in VN."}, "notes": ["The spectrum is that of independent particles, without local fields or spin–orbit coupling. The free electrons' damping isn't calculated, but taken as 0.1 eV. The transitions between bands are smeared by 0.1 eV, and their lifetimes, which would smooth peaks and dips, are left out.", "A reflectance is a flat surface's at normal incidence, and the colour is that of its mirror reflection in daylight. They and ε are means over polarisations. The film is free-standing and has that mean ε, and the sunlight is AM1.5G. The sphere is far smaller than the wavelength, and a value for a range is a mean over photon energy. The dip is the lowest clear local minimum from 390 to 750 nm, and its place is only rough.", "The lowest plasmon is taken as the first energy at which ε₁ rises through zero with an ε₂ under 2, or under 5 if that zero is sharp. The strongest peak of energy loss can lie far higher. Over 8 eV ε₁ often grazes zero, so the plasmon can be many eV wide, and another zero could have counted. Its energy hasn't been tested against measurement."], "values": {"unscreened_plasma_energy_of_free_electrons_eV": 2.03, "least_unscreened_plasma_energy_over_polarisations_eV": 1.81, "polarisation_of_plasmon_and_onset": "along b", "lowest_plasmon_eV": 17.29, "interband_onset_eV": null, "reflectance_percent": {"450 nm": 41, "550 nm": 44, "633 nm": 44, "650 nm": 45}, "permittivity_at_633_nm": {"ε1": 3.6, "ε2": 14}, "dip_in_reflectance": {"wavelength_nm": 440, "reflectance_percent": 40}, "interband_ε2": {"0.5 eV": 61, "0.75 eV": 46, "1 eV": 38, "1.25 eV": 27, "1.5 eV": 21, "2 eV": 14, "3 eV": 13, "5 eV": 11}, "colour_CIELAB": {"L*": 72, "a*": 0, "b*": 3, "C*": 3}, "sunlight_absorbed_by_an_opaque_piece_percent": 48, "daylight_through_a_10_nm_film_percent": 31, "width_of_hyperbolic_range_eV": 0.0, "absorption_of_a_small_sphere_in_water_um2_per_um3": {"400 to 700 nm": 14, "700 to 1350 nm": 6.2}, "mean_interband_ε2_from_800_to_2500_nm": 37}, "structure": {"cell": {"a": 14.262, "b": 7.301, "c": 7.233}, "sites": [["Zr", "4a", 0, 0, 0], ["Zr", "16g", 0.1243, 0.1661, 0.3309], ["Si", "8f", 0, 0.1237, 0.6231], ["Sb", "8d", 0.2081, 0, 0]], "relaxed_in": "r²SCAN", "starting_structure": "a calculated one from the Alexandria database"}, "ground_state": {"method": "r²SCAN", "program": "dft", "energy_above_hull_meV_per_atom": 0, "magnetic_order": "none"}, "notes_on_the_results": {"notes": ["The free electrons' plasma energy is 2.03 eV (2.1 along a, 2.2 along b and 1.8 along c). The plasmon is given for light polarised along b, where the crystal conducts best. That polarisation's ε₁ first rises through zero at 0.42 eV, but with an ε₂ of 58 that is too damped to count as a plasmon. The lowest zero that is sharp, or has little loss, is the plasmon at 17.29 eV.", "For light polarised along b, the ε₂ of the transitions between bands is already over 1 at 0.3 eV, the lowest energy that is looked at, so no onset is given. A clear window, in which it stays under 1 just above the plasmon, is looked for only where the plasmon lies under 5 eV.", "At 633 nm, depending on the polarisation, it reflects 39% along a, 46% along b and 48% along c, a contrast of 9 points.", "The absorption of a small sphere of it in water has no strong, clear peak between 0.5 and 5 eV, but rises to 40 μm² per μm³ by 5 eV. The sphere's plasmon needs ε₁ near −3.5 and a small ε₂.", "From 0.3 eV, the lowest energy that is looked at, to 1.82 eV, ε₁ is negative for one polarisation and positive for another, and that is the widest of several such stretches. But to count as hyperbolic it has to be larger in size than ε₂ in both, and no such range is 0.05 eV wide. Within that stretch it comes nearest at 0.33 eV, where ε is −8.8 + 103i along a, −19 + 78i along b and 21 + 84i along c."]}, "run_times": {"this_property": ["r²SCAN single point with independent-particle optics (18 atoms, 144 k-points, 36-point k-mesh for the optics, 257 bands, k·p interpolation between the k-points): 53 s on 16 vCPUs (AMD EPYC)."]}}